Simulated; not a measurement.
{"series": "A free film of a compound in the phase polar orthorhombic (Pca2₁) with (111) faces, 5 layers of cations thick, at +1.5% biaxial strain, bare", "what_changes": "the compound", "about": "These values are gathered from the members' own records, and the series may have further members that aren't given here. A pair of members is compared in the methods that have both. The methods disagree on it if two put it in opposite orders, each by more than any stated margin, and it's otherwise too close to tell if one is within that margin. Signs are counted likewise. A percentage is null where the mean size is within the margin. Agreement between methods doesn't show that they're right.", "quantities": [{"quantity": "the film's energy over the compound's usual crystal, in meV per cation", "methods_and_checks": ["Single points, in VASP unless another code is named, on r²SCAN+rVV10 structures that the learned potential PET-MAD searched, at 0 K with static nuclei. One-shot HSE06 is HSE06's energy and levels on r²SCAN+rVV10's orbitals, without self-consistency. r²SCAN+rVV10's bare surface energies, as means over Wulff shapes, against 17 measured on oxides, nearly all by calorimetry on powders: 28% off on average (our mark is 25%), and 7 are too large in size; the changes between them are 79% off (mark 50%), and 37 of 49 go the right way. This missed our marks. The measurements disagree too: monoclinic ZrO2 has 3.45 J/m² by its heat of solution (Radha et al., 2009), and 1.93 by that of adsorbing water (Drazin and Castro, 2015). r²SCAN+rVV10's shifts of the outer atoms, against 18 from diffraction on TiO2, Al2O3, MgO and ZnO: 64% off on average (our mark is 40%), and 12 are too large in size; 16 of 18 have the right sign. This missed our marks. A search with twice the effort, from another seed, found a lower form, by over 0.02 J/m², in 0 of 40 bare films that keep their phase. The largest gain was 0.00 J/m², or 0% of their mean surface energy. The records give the forms so found, but a film with no such start may have missed as much."], "members": [{"member": "HfO2", "note": "Its faces have over 11 μC/cm² of uncancelled charge.", "r²SCAN+rVV10": 580.3, "r²SCAN": 518.2, "PBEsol": 496.3, "LDA": 571.0, "one-shot HSE06": 490.7}, {"member": "ZrO2", "note": "Its faces have over 11 μC/cm² of uncancelled charge.", "r²SCAN+rVV10": 524.9, "r²SCAN": 467.6, "PBEsol": 459.6, "LDA": 526.8, "one-shot HSE06": 456.5}, {"member": "Hf0.5Zr0.5O2", "note": "Its faces have over 11 μC/cm² of uncancelled charge.", "r²SCAN+rVV10": 547.2, "r²SCAN": 488.1, "PBEsol": 473.6, "LDA": 542.2, "one-shot HSE06": 469.8}], "agreement": {"margin": 3.0, "all methods": {"on_each_member's_sign": {"agree": 3, "disagree": 0}, "on_each_pair's_order": {"agree": 3, "disagree": 0}}, "r²SCAN against r²SCAN+rVV10": {"on_each_member's_sign": {"agree": 3, "disagree": 0}, "on_each_pair's_order": {"agree": 3, "disagree": 0}, "mean_difference": -59.5, "mean_absolute_difference_as_percent_of_the_mean_size": 10.8, "mean_absolute_difference_in_changes_between_members_as_percent_of_their_mean_size": 8.7}, "PBEsol against r²SCAN+rVV10": {"on_each_member's_sign": {"agree": 3, "disagree": 0}, "on_each_pair's_order": {"agree": 3, "disagree": 0}, "mean_difference": -74.3, "mean_absolute_difference_as_percent_of_the_mean_size": 13.5, "mean_absolute_difference_in_changes_between_members_as_percent_of_their_mean_size": 33.8}, "LDA against r²SCAN+rVV10": {"on_each_member's_sign": {"agree": 3, "disagree": 0}, "on_each_pair's_order": {"agree": 3, "disagree": 0}, "mean_difference": -4.13, "mean_absolute_difference_as_percent_of_the_mean_size": 1.0, "mean_absolute_difference_in_changes_between_members_as_percent_of_their_mean_size": 20.2}, "one-shot HSE06 against r²SCAN+rVV10": {"on_each_member's_sign": {"agree": 3, "disagree": 0}, "on_each_pair's_order": {"agree": 3, "disagree": 0}, "mean_difference": -78.5, "mean_absolute_difference_as_percent_of_the_mean_size": 14.2, "mean_absolute_difference_in_changes_between_members_as_percent_of_their_mean_size": 38.3}}}, {"quantity": "the film's gap, in eV", "methods_and_checks": ["Single points, in VASP unless another code is named, on r²SCAN+rVV10 structures that the learned potential PET-MAD searched, at 0 K with static nuclei. One-shot HSE06 is HSE06's energy and levels on r²SCAN+rVV10's orbitals, without self-consistency. The crystals' ionisation energies in HSE06, one-shot or self-consistent, against 9 from photoemission on oxides and GaN: 7% off on average (our mark is 10%), and 3 are too large in size; the changes between them are 71% off (mark 50%), and 24 of 27 go the right way. This missed our marks. A search with twice the effort, from another seed, found a lower form, by over 0.02 J/m², in 0 of 40 bare films that keep their phase. The largest gain was 0.00 J/m², or 0% of their mean surface energy. The records give the forms so found, but a film with no such start may have missed as much. One-shot gaps are wider than self-consistent ones by 10% in TiO2, 32% in CeO2, and within 5% of them in our other compounds that had both."], "members": [{"member": "HfO2", "note": "Its faces have over 11 μC/cm² of uncancelled charge.", "r²SCAN+rVV10": 2.95, "one-shot HSE06": 4.13}, {"member": "ZrO2", "note": "Its faces have over 11 μC/cm² of uncancelled charge.", "r²SCAN+rVV10": 3.05, "one-shot HSE06": 4.24}, {"member": "Hf0.5Zr0.5O2", "note": "Its faces have over 11 μC/cm² of uncancelled charge.", "r²SCAN+rVV10": 3.14, "one-shot HSE06": 4.34}], "agreement": {"margin": 0.05, "one-shot HSE06 against r²SCAN+rVV10": {"on_each_member's_sign": {"agree": 3, "disagree": 0}, "on_each_pair's_order": {"agree": 3, "disagree": 0}, "mean_difference": 1.19, "mean_absolute_difference_as_percent_of_the_mean_size": 39.1, "mean_absolute_difference_in_changes_between_members_as_percent_of_their_mean_size": 10.5}}}, {"quantity": "the vacuum's level beside the polarisation's negative face, over that beside its positive one, in eV", "methods_and_checks": ["Single points, in VASP unless another code is named, on r²SCAN+rVV10 structures that the learned potential PET-MAD searched, at 0 K with static nuclei. One-shot HSE06 is HSE06's energy and levels on r²SCAN+rVV10's orbitals, without self-consistency. It hasn't been checked against measurements. A search with twice the effort, from another seed, found a lower form, by over 0.02 J/m², in 0 of 40 bare films that keep their phase. The largest gain was 0.00 J/m², or 0% of their mean surface energy. The records give the forms so found, but a film with no such start may have missed as much."], "members": [{"member": "HfO2", "note": "Its faces have over 11 μC/cm² of uncancelled charge.", "r²SCAN+rVV10": 1.82, "r²SCAN": 1.82, "PBEsol": 1.65, "LDA": 1.64}, {"member": "ZrO2", "note": "Its faces have over 11 μC/cm² of uncancelled charge.", "r²SCAN+rVV10": 1.18, "r²SCAN": 1.19, "PBEsol": 1.07, "LDA": 1.08}, {"member": "Hf0.5Zr0.5O2", "note": "Its faces have over 11 μC/cm² of uncancelled charge.", "r²SCAN+rVV10": 1.28, "r²SCAN": 1.29, "PBEsol": 1.16, "LDA": 1.16}], "agreement": {"margin": 0.05, "all methods": {"on_each_member's_sign": {"agree": 3, "disagree": 0}, "on_each_pair's_order": {"agree": 3, "disagree": 0}}, "r²SCAN against r²SCAN+rVV10": {"on_each_member's_sign": {"agree": 3, "disagree": 0}, "on_each_pair's_order": {"agree": 3, "disagree": 0}, "mean_difference": 0.00667, "mean_absolute_difference_as_percent_of_the_mean_size": 0.5, "mean_absolute_difference_in_changes_between_members_as_percent_of_their_mean_size": 1.6}, "PBEsol against r²SCAN+rVV10": {"on_each_member's_sign": {"agree": 3, "disagree": 0}, "on_each_pair's_order": {"agree": 3, "disagree": 0}, "mean_difference": -0.133, "mean_absolute_difference_as_percent_of_the_mean_size": 9.3, "mean_absolute_difference_in_changes_between_members_as_percent_of_their_mean_size": 9.4}, "LDA against r²SCAN+rVV10": {"on_each_member's_sign": {"agree": 3, "disagree": 0}, "on_each_pair's_order": {"agree": 3, "disagree": 0}, "mean_difference": -0.133, "mean_absolute_difference_as_percent_of_the_mean_size": 9.3, "mean_absolute_difference_in_changes_between_members_as_percent_of_their_mean_size": 12.5}}}, {"quantity": "the polar shift in the film's middle, as a percentage of the crystal's", "methods_and_checks": ["Single points, in VASP unless another code is named, on r²SCAN+rVV10 structures that the learned potential PET-MAD searched, at 0 K with static nuclei. One-shot HSE06 is HSE06's energy and levels on r²SCAN+rVV10's orbitals, without self-consistency. It hasn't been checked against measurements. A search with twice the effort, from another seed, found a lower form, by over 0.02 J/m², in 0 of 40 bare films that keep their phase. The largest gain was 0.00 J/m², or 0% of their mean surface energy. The records give the forms so found, but a film with no such start may have missed as much."], "members": [{"member": "HfO2", "note": "Its faces have over 11 μC/cm² of uncancelled charge.", "r²SCAN+rVV10": 76.0}, {"member": "ZrO2", "note": "Its faces have over 11 μC/cm² of uncancelled charge.", "r²SCAN+rVV10": 70.0}, {"member": "Hf0.5Zr0.5O2", "note": "Its faces have over 11 μC/cm² of uncancelled charge.", "r²SCAN+rVV10": 73.0}]}]}